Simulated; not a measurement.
{"formula": "Ba4Zr3TiO12", "space_group": "I4mm", "property": "core-level binding energy in X-ray photoemission", "of": {"line": "Zr 3d5/2"}, "method": {"name": "HSE06 without the valence electrons' spin–orbit coupling, with a core electron taken out of one atom in a supercell of 40 atoms, and the valence electrons relaxed (ΔSCF)", "program": "dft", "known_error": "In our tests without moments, this calculation in HSE06 put 15 measured lines of elements past Ti too low by 0.4 to 2.8 eV, so only differences between one element's crystals should be set against measurements."}, "notes": ["The hole leaves the supercell charged. The DFT code adds 0.52 eV for its periodic images, with the electrons' permittivity of 4.7 to 4.8 that it gives in r²SCAN.", "Counted from the valence band's top, an energy tells as much of that top as of the atom's charge, and a spectrum that is counted from the Fermi level would lie higher.", "The sites of Zr are numbered as the structure lists them, and a value without a site is the mean over its atoms.", "The energies are the calculation's own, with no measured line to set their scale. In the supercell, the DFT code's search for a lower state of the electrons was off. Satellites, vibrations and surfaces are left out.", "The remaining notes are on the crystal's structure and ground state.", "In a wide-gap oxide of Ti, V, Nb, Ta, Mo or W, the gap in r²SCAN is typically 0 to 15% below the measured edge of absorption, by our tests."], "structure": {"cell": {"a": 8.302, "c": 8.323}, "sites": [["Ba", "8c", 0.2495, 0.2495, 0], ["Zr", "2a", 0, 0, 0.2465], ["Zr", "4b", 0, 0.5, 0.2521], ["Ti", "2a", 0, 0, 0.7446], ["O", "2a", 0, 0, -0.0012], ["O", "2a", 0, 0, 0.5141], ["O", "4b", 0, 0.5, 0.0032], ["O", "8d", 0.2421, 0, 0.7533], ["O", "8d", 0.25, 0, 0.2558]], "relaxed_in": "r²SCAN", "starting_structure": "an ordered model of a disordered alloy, made by putting other elements into a structure from the Materials Project or the Crystallography Open Database and relaxing it with the learned potential PET-OMat"}, "values": {"binding_energy_from_the_valence_band_top_eV": 177.69, "binding_energy_from_the_valence_band_top_by_site_eV": {"Zr1": 177.66, "Zr2": 177.7}, "counted_from": "the valence band's top"}, "ground_state": {"method": "r²SCAN", "program": "dft", "energy_above_hull_meV_per_atom": 10, "magnetic_order": "none"}, "notes_on_the_results": {"notes": ["The same calculation in plain r²SCAN gives a mean of 179.53 eV. Part of that difference is the core's own, and alike in all of the element's crystals."]}, "run_times": {"this_property": ["HSE06 single point (20 atoms, 16 k-points): 22 s on 16 vCPUs (AMD EPYC).", "r²SCAN DFPT permittivity and Born charges with their ground state (20 atoms, 32 k-points, further k-points of its own for the field's response): 21 s on 16 vCPUs (AMD EPYC).", "pydefect, image-charge correction: 3 s on 4 vCPUs (AMD EPYC).", "HSE06 ΔSCF core-level binding energy from a ground state and a spin-polarised core-hole run, 2 runs (40 atoms, 8 k-points): 4.8 to 8.0 min each on 16 vCPUs (AMD EPYC).", "r²SCAN single point (20 atoms, 16 k-points): 10 s on 4 vCPUs (AMD EPYC).", "r²SCAN ΔSCF core-level binding energy from a ground state and a spin-polarised core-hole run, 2 runs (40 atoms, 8 k-points): 22 to 35 s each on 16 vCPUs (AMD EPYC).", "Together these used 3.9 vCPU-hours."]}}